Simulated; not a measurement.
{"formula": "Mn3(AsO4)(OH)4", "space_group": "Pnma", "property": "orbital make-up of the electronic states", "method": {"name": "r²SCAN+U (U = 1.7 eV on Mn), with Löwdin's projections of the states", "program": "our DFT code", "known_error": "In our tests on eleven compounds of Cr to Ni, VASP's U, which acts on other orbitals than our DFT code's, gave the d states 1 to 9 points more of the valence edge, in one made the lowest empty state another band's, and moved the d states' centre up by up to 0.4 eV and the anion's p down by up to 0.6 in the five where those were compared, while another choice of orbitals often changes a share by 10 to 60% of itself."}, "notes": ["Our DFT code projects the states on free atoms' orbitals, made orthogonal by Löwdin's method, and our own script averages over energy, so counts and shares are approximate.", "A shell's centre is the mean energy of the middle 80% of its filled states, over all its element's atoms, and its marks are the means around their 10% and 90% points. Its count includes its share of the bonds, so a formally empty shell has one too.", "What a shell has below the lowest energy that is counted, as in the 2s bands of N, O and F, is left out, so its count can be short.", "Energies are from the valence-band top, and states are counted down to −12 eV, or −17 for As 4s. A shell may have gaps between its marks, so its centre is a mean and needn't be a level. Weight in a distant band can pull a mark far out, and the centre too.", "The U lowers the filled states of the shell that it acts on and raises the empty ones, so these figures depend on its size.", "The shares of the highest filled and the lowest empty state are means over any states that are degenerate with them. Those within 0.3 eV can differ, since a flatter band nearby can outweigh that state.", "The rest of the states lies in shells that aren't named, such as most elements' outer s, or in no orbital, as between the atoms. Most metals' empty p shells aren't projected on, so their neighbours' counts and shares take in part of that weight.", "The remaining notes are on the crystal's structure and ground state.", "In our tests on oxides of divalent Mn or Ni, the gap in r²SCAN with a U was mostly too narrow, by up to 1.8 eV.", "r²SCAN+U can choose the wrong magnetic order, or give one to a crystal that really has none."], "caution": "The crystal's structure or ground state is in some doubt; see the notes after the results.", "values": {"filled_shells": {"Mn 3d": {"electrons_per_atom": 5.1, "centre_eV": -2.84, "lower_mark_eV": -5.8, "upper_mark_eV": -0.5}, "H 1s": {"electrons_per_atom": 0.3, "centre_eV": -7.29, "lower_mark_eV": -8.2, "upper_mark_eV": -5.0}, "As 4s": {"electrons_per_atom": 0.5, "centre_eV": -9.87, "lower_mark_eV": -10.0, "upper_mark_eV": -7.9}, "As 4p": {"electrons_per_atom": 1.2, "centre_eV": -6.05, "lower_mark_eV": -6.8, "upper_mark_eV": -3.3}, "O 2p": {"electrons_per_atom": 5.1, "centre_eV": -4.22, "lower_mark_eV": -7.4, "upper_mark_eV": -1.9}}, "shares_within_0.3_eV_of_the_valence_band_top_percent": {"Mn 3d": 54, "O 2p": 42, "As 4p": 1, "the rest": 3}, "shares_within_0.3_eV_of_the_conduction_band_bottom_percent": {"Mn 3d": 53, "O 2p": 40, "H 1s": 1, "the rest": 6}, "shares_of_the_highest_filled_state_percent": {"Mn 3d": 53, "O 2p": 44, "the rest": 3}, "shares_of_the_lowest_empty_state_percent": {"Mn 3d": 54, "O 2p": 39, "H 1s": 1, "the rest": 6}}, "structure": {"cell": {"a": 9.513, "b": 13.084, "c": 5.371}, "sites": [["Mn", "4a", 0, 0, 0], ["Mn", "8d", 0.0228, 0.1305, 0.4849], ["H", "8d", 0.1762, 0.1357, 0.0505], ["H", "8d", 0.2003, 0.522, 0.6966], ["As", "4c", 0.3489, 0.25, 0.5247], ["O", "4c", 0.1707, 0.25, 0.5546], ["O", "4c", 0.3995, 0.25, 0.2206], ["O", "8d", 0.0901, 0.6441, 0.1708], ["O", "8d", 0.0991, 0.5053, 0.6883], ["O", "8d", 0.143, 0.0821, 0.1592]], "relaxed_in": "r²SCAN+U (U = 1.7 eV on Mn)", "starting_structure": "a measured one from the Crystallography Open Database"}, "ground_state": {"method": "r²SCAN+U", "program": "our DFT code", "energy_above_hull_meV_per_atom": 0, "magnetic_order": "antiferromagnetic"}, "notes_on_the_results": {"notes": ["The remaining notes are on the crystal's structure and ground state.", "The electrons with a U may settle in several states, and this is the lowest that a search found in this cell."]}, "run_times": {"this_property": ["Our DFT code, r²SCAN+U single point with density of states (64 atoms, 45 k-points, 330-point k-mesh for the density of states, spin-polarised): 5.8 min on 16 vCPUs (AMD EPYC)."]}}